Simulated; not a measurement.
{"formula": "K2MnBr6", "space_group": "P2_1/c", "property": "orbital make-up of the electronic states", "method": {"name": "r²SCAN+U+rVV10 (U = 1.7 eV on Mn), with Löwdin's projections of the states", "program": "our DFT code", "known_error": "In our tests on eleven compounds of Cr to Ni, VASP's U, which acts on other orbitals than our DFT code's, gave the d states 1 to 9 points more of the valence edge, in one made the lowest empty state another band's, and moved the d states' centre up by up to 0.4 eV and the anion's p down by up to 0.6 in the five where those were compared, while another choice of orbitals often changes a share by 10 to 60% of itself."}, "notes": ["Our DFT code projects the states on free atoms' orbitals, made orthogonal by Löwdin's method, and our own script averages over energy, so counts and shares are approximate.", "A shell's centre is the mean energy of the middle 80% of its filled states, over all its element's atoms, and its marks are the means around their 10% and 90% points. Its count includes its share of the bonds, so a formally empty shell has one too.", "Energies are from the valence-band top, and states are counted down to −12 eV, or −17 for K 3p and Br 4p. A shell may have gaps between its marks, so its centre is a mean and needn't be a level. Weight in a distant band can pull a mark far out, and the centre too.", "The U lowers the filled states of the shell that it acts on and raises the empty ones, so these figures depend on its size.", "The shares of the highest filled and the lowest empty state are means over any states that are degenerate with them. Those within 0.3 eV can differ, since a flatter band nearby can outweigh that state.", "The rest of the states lies in shells that aren't named, such as most elements' outer s, or in no orbital, as between the atoms. Most metals' empty p shells aren't projected on, so their neighbours' counts and shares take in part of that weight.", "These states are calculated without spin–orbit coupling, which would split Br 4p.", "The remaining notes are on the crystal's structure and ground state.", "In our tests on five chlorides and bromides, the gap in r²SCAN with a U was up to 1.5 eV too narrow.", "r²SCAN+U+rVV10 can choose the wrong magnetic order, or give one to a crystal that really has none."], "caution": "The crystal's structure or ground state is in some doubt; see the notes after the results.", "values": {"filled_shells": {"K 3p": {"electrons_per_atom": 6.0, "centre_eV": -12.15, "lower_mark_eV": -12.2, "upper_mark_eV": -12.1}, "Mn 3d": {"electrons_per_atom": 5.2, "centre_eV": -3.97, "lower_mark_eV": -4.5, "upper_mark_eV": -1.9}, "Br 4p": {"electrons_per_atom": 5.5, "centre_eV": -1.6, "lower_mark_eV": -3.4, "upper_mark_eV": -0.4}}, "shares_within_0.3_eV_of_the_valence_band_top_percent": {"Br 4p": 99, "the rest": 1}, "shares_within_0.3_eV_of_the_conduction_band_bottom_percent": {"Br 4p": 72, "Mn 3d": 26, "the rest": 3}, "shares_of_the_highest_filled_state_percent": {"Br 4p": 100}, "shares_of_the_lowest_empty_state_percent": {"Br 4p": 70, "Mn 3d": 27, "the rest": 3}, "other_spins_edge_below_the_valence_band_top_eV": 0.03, "other_spins_edge_above_the_conduction_band_bottom_eV": 2.6, "top_and_bottom_have_opposite_spins": false}, "structure": {"cell": {"a": 7.072, "b": 7.08, "c": 12.717, "beta": 124.42}, "sites": [["K", "4e", 0.239, 0.0262, 0.7505], ["Mn", "2a", 0, 0, 0], ["Br", "4e", 0.1995, 0.2195, 0.4911], ["Br", "4e", 0.2644, 0.7088, 0.4846], ["Br", "4e", 0.2652, 0.5069, 0.7361]], "relaxed_in": "r²SCAN+U+rVV10 (U = 1.7 eV on Mn)", "starting_structure": "a guess, made by putting other elements into another crystal's structure, and relaxing or resizing it with learned potentials"}, "ground_state": {"method": "r²SCAN+U+rVV10", "program": "our DFT code", "energy_above_hull_meV_per_atom": 45, "magnetic_order": "ferromagnetic"}, "notes_on_the_results": {"notes": ["The highest energy at which K 3p holds most of the states is −12.06 eV, and the next band begins 7.45 eV above that.", "The remaining notes are on the crystal's structure and ground state.", "The electrons with a U may settle in several states, and this is the lowest that a search found in this cell."]}, "run_times": {"this_property": ["Our DFT code, r²SCAN+U+rVV10 single point with density of states (18 atoms, 48 k-points, 384-point k-mesh for the density of states, spin-polarised): 3.0 min on 16 vCPUs (Intel Xeon)."]}}